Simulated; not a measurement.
{"formula": "SiC", "crystal": "4H-SiC", "space_group": "P6_3mc", "property": "how much a point defect lowers the lattice thermal conductivity", "of": {"defect": "Ir on C's site", "site": "2a (0, 0, 0.1874)", "charge": 1, "unpaired_electrons": 0, "guest's_distance_from_that_site_in_r²SCAN_Å": 0.07, "masses_amu": {"Ir": 192.2, "C": 12.0}, "1e20_per_cm3_as_percent_of_the_atoms": 0.1}, "series": ["Defects on C's site in 4H-SiC, at a charge of +1, as scatterers of heat", "Ir on C's site in 4H-SiC, at each charge, as a scatterer of heat", "Ir on C's site in different crystals, at a charge of +1, as a scatterer of heat"], "method": {"programs": "VASP 6.6.1 for the forces, phono3py 4.13 for three-phonon scattering and the Boltzmann equation, FourPhonon 1.3 for four-phonon scattering, and our own scripts for the sum over the three lowest branches, isotope scattering (by Tamura's formula), relaxations, force constants and T-matrix", "steps": ["The defect's spin and starting structure were taken from a separate search of ours in VASP, among several structures.", "It was relaxed in r²SCAN in supercells of 72 and 256 sites, and from r²SCAN's structure in HSE06 and in PBEsol in 72, each at that method's own lattice constants, in a uniform background charge. Since one k-point can distort a defect in the small supercell, r²SCAN relaxed it there with 3 symmetric ones, and the force that one alone then leaves was taken out of the other two methods' relaxations. Its distances and stretching constants are given for the large supercell in r²SCAN, and for the small one in the other two.", "In each of those, force constants were calculated for the guest and its first neighbours, and for any far-moved or spin-bearing atoms and their neighbours, by moves of ±0.02 Å, with symmetry used for equivalent atoms. In r²SCAN's small supercell that was done for the nearest 18 atoms, out to about the second neighbours, and every method takes the outer ones' part from there. HSE06 and PBEsol take the change from the small supercell to the large one from r²SCAN. Further out, to about 8 Å, the change in the force constants comes from the defect's strain and the pure crystal's third-order constants.", "Each phonon's rate of scattering is the T-matrix's, which holds to all orders for one defect in an endless crystal (after Mingo and others, 2010). It's averaged over the defect's orientations, multiplied by the concentration, and added to the phonon's other rates. A rate that is given for a frequency is a weighted mean over the phonons within about 12% of it, each scaled to it as the fourth power (or within about 20% and as the square, for the pure crystal's). So near a sharp resonance it can be far from the rate at that very frequency. Mass and bonds interfere, so their separate parts don't add up to the whole. A resonance here is a frequency at which one scattering channel's phase shift rises through an odd multiple of π/2, where that channel scatters as strongly as it can. It may be sharp or very broad, and is counted only if the shift goes on by at least 0.1π before it falls back. The shifts are found with the crystal's spectrum smoothed over about 0.2% of its highest frequency, so a resonance that needs a sharper feature of that spectrum, such as a flat band's edge, isn't counted. In 200 tests on coarser grids of frequencies and wavevectors, 96% gave the same result within 3%. In the others the lowest resonance moved by up to 60%, or was found on only one grid.", "The pure crystal was relaxed in each method, at 0 K and with no thermal expansion. HSE06's was relaxed in r²SCAN with the hybrid's change in the forces and stress added, as found in a supercell of 72 atoms.", "Its harmonic force constants come from moving each atom by ±0.02 Å, in r²SCAN in a supercell of 256 atoms. HSE06's and PBEsol's are those, plus the method's own difference from r²SCAN in 72 atoms. Each supercell has one k-point, away from Γ, and a cutoff of 420 eV. The dipoles' long-range part has VASP's Born charges in PBEsol, and the electronic permittivity in r²SCAN from our DFT code. It's multiplied by 1.02 in HSE06 and 0.92 in PBEsol, as fitted to their distant force constants.", "Its third- and fourth-order constants were fitted to the forces in small, randomly shaken supercells, in r²SCAN and in PBEsol. HSE06 has no fit of its own. It takes r²SCAN's, with the third order multiplied by 1.03, the ratio of the two methods' cubic forces in one shaken supercell.", "The conductivity is the lattice's alone, with three-phonon, four-phonon and natural isotope scattering, and is a mean over directions unless one is named. Relaxation times were summed over a mesh of 3,703 wavevectors, except in the three lowest branches, which our own script summed over 6,000 distinct ones that crowd towards Γ. There the three- and four-phonon rates are interpolated, with the three-phonon ones near Γ calculated on meshes two and four times as fine. For longer waves than were calculated, both are taken to fall as the square of the frequency. What the full solution of the Boltzmann equation adds to the relaxation times' result was taken from a mesh of 1,125 wavevectors, and the tunnelling between branches was added."], "known_error": "This method missed our pass mark against measurements at 300 K. For 11 impurities that give few free carriers, r²SCAN's added thermal resistivity is typically off by a factor of 1.6, either way, where the mark was 1.5. The worst three are off by 2.5 to 3, and the conductivity itself typically by 22%. Of 21 pairs of their samples that differ clearly, 15 are in the right order. A twelfth impurity gave no result. It's much worse for dopants that give free carriers. For five in Si, 3C-SiC and GaN, the measured added resistivity is typically four times r²SCAN's, and can be far more, probably because the carriers' own scattering is left out. So these values aren't those of a crystal with that many free carriers. The change in the force constants is cut off beyond the nearest atoms, in every method alike. Against r²SCAN's own forces for a frozen sound wave, on ten dopants, that put the bonds' part of the scattering off by about 10% in the middle of the acoustic band, and by a typical factor of 1.5 (2.7 at worst) at the lowest frequencies tested, either way. Against published calculations of 12 defects, r²SCAN's added resistivity is within 40% for nine. For three shallow dopants it's about two to four times smaller than theirs, which we haven't explained."}, "results": {"r²SCAN": {"mean_conductivity_at_300_K_without_free_carriers_W_per_m_K": {"pure": 412, "1e17 per cm³": 407, "1e18 per cm³": 383, "1e19 per cm³": 296, "1e20 per cm³": 126, "1e21 per cm³": 30.0}, "defects_per_cm3_that_lower_it_by": {"a tenth": 1.7e+18, "half": 3.5e+19}, "with_1e20_defects_per_cm3": {"fall_at_300_K_percent": 69, "added_thermal_resistivity_at_300_K_m_K_per_kW": 5.5, "conductivity_at_300_K_with_part_of_the_scattering_W_per_m_K": {"the change of mass alone": 121, "the change of the bonds alone": 233}, "other_conductivities_W_per_m_K": {"across c, at 300 K": {"pure": 438, "with_defects": 132}, "along c, at 300 K": {"pure": 360, "with_defects": 115}, "at 200 K": {"pure": 898, "with_defects": 163}, "at 400 K": {"pure": 260, "with_defects": 104}, "at 600 K": {"pure": 150, "with_defects": 78.8}, "with boundaries that limit free paths to 20 nm, at 300 K": {"pure": 32.1, "with_defects": 24.7}, "with boundaries that limit free paths to 100 nm, at 300 K": {"pure": 93.8, "with_defects": 53.2}, "with boundaries that limit free paths to 1000 nm, at 300 K": {"pure": 233, "with_defects": 86.2}}, "below_which_half_of_the_heat_is_carried_by_relaxation_times_at_300_K": {"frequency_THz": {"pure": 5.1}, "free_path_nm": {"pure": 700}}, "mean_scattering_rates_of_phonons_at_300_K_per_ns": {"2 THz": {"by_the_defects": 45, "by_their_mass_alone": 4.9, "by_their_bonds_alone": 0.12, "in_the_pure_crystal": 1.9}, "3 THz": {"by_the_defects": 800, "by_their_mass_alone": 64, "by_their_bonds_alone": 0.68, "in_the_pure_crystal": 6.6}, "4 THz": {"by_the_defects": 53, "by_their_mass_alone": 810, "by_their_bonds_alone": 4.9, "in_the_pure_crystal": 6.6}, "6 THz": {"by_the_defects": 38, "by_their_mass_alone": 140, "by_their_bonds_alone": 85, "in_the_pure_crystal": 22}, "8 THz": {"by_the_defects": 93, "by_their_mass_alone": 63, "by_their_bonds_alone": 110, "in_the_pure_crystal": 30}, "12 THz": {"by_the_defects": 120, "by_their_mass_alone": 80, "by_their_bonds_alone": 100, "in_the_pure_crystal": 100}}}, "lowest_resonance": {"frequency_THz": 2.3}, "the_guest's_neighbours": [{"to": "3 Si", "distance_Å": 2.19, "stretching_constant_eV_per_Å2": 19.9}, {"to": "1 Si", "distance_Å": 2.21, "stretching_constant_eV_per_Å2": 18.8}], "C's_neighbours_in_the_pure_crystal": [{"to": "4 Si", "distance_Å": 1.89, "stretching_constant_eV_per_Å2": 10.1}], "principal_stiffnesses_against_moving_that_atom_alone_eV_per_Å2": {"Ir": [29.7, 29.7, 29.8], "C in the pure crystal": [25.3, 25.3, 25.5]}}, "HSE06": {"mean_conductivity_at_300_K_without_free_carriers_W_per_m_K": {"pure": 454, "1e17 per cm³": 447, "1e18 per cm³": 421, "1e19 per cm³": 321, "1e20 per cm³": 132, "1e21 per cm³": 30.6}, "defects_per_cm3_that_lower_it_by": {"a tenth": 1.6e+18, "half": 3.2e+19}, "with_1e20_defects_per_cm3": {"fall_at_300_K_percent": 71, "added_thermal_resistivity_at_300_K_m_K_per_kW": 5.4, "conductivity_at_300_K_with_part_of_the_scattering_W_per_m_K": {"the change of mass alone": 126, "the change of the bonds alone": 234}, "other_conductivities_W_per_m_K": {"across c, at 300 K": {"pure": 482, "with_defects": 138}, "along c, at 300 K": {"pure": 396, "with_defects": 119}, "at 200 K": {"pure": 973, "with_defects": 167}, "at 400 K": {"pure": 287, "with_defects": 110}, "at 600 K": {"pure": 165, "with_defects": 84.2}, "with boundaries that limit free paths to 20 nm, at 300 K": {"pure": 33.0, "with_defects": 25.3}, "with boundaries that limit free paths to 100 nm, at 300 K": {"pure": 98.2, "with_defects": 54.9}, "with boundaries that limit free paths to 1000 nm, at 300 K": {"pure": 251, "with_defects": 90.8}}, "below_which_half_of_the_heat_is_carried_by_relaxation_times_at_300_K": {"frequency_THz": {"pure": 5.1}, "free_path_nm": {"pure": 820}}, "mean_scattering_rates_of_phonons_at_300_K_per_ns": {"2 THz": {"by_the_defects": 280, "by_their_mass_alone": 4.9, "by_their_bonds_alone": 0.15, "in_the_pure_crystal": 1.8}, "3 THz": {"by_the_defects": 620, "by_their_mass_alone": 64, "by_their_bonds_alone": 1.3, "in_the_pure_crystal": 6.0}, "4 THz": {"by_the_defects": 41, "by_their_mass_alone": 800, "by_their_bonds_alone": 120, "in_the_pure_crystal": 5.9}, "6 THz": {"by_the_defects": 37, "by_their_mass_alone": 140, "by_their_bonds_alone": 120, "in_the_pure_crystal": 20}, "8 THz": {"by_the_defects": 99, "by_their_mass_alone": 63, "by_their_bonds_alone": 110, "in_the_pure_crystal": 30}, "12 THz": {"by_the_defects": 120, "by_their_mass_alone": 80, "by_their_bonds_alone": 100, "in_the_pure_crystal": 91}}}, "lowest_resonance": {"frequency_THz": 1.9}, "the_guest's_neighbours": [{"to": "3 Si", "distance_Å": 2.18, "stretching_constant_eV_per_Å2": 20.8}, {"to": "1 Si", "distance_Å": 2.2, "stretching_constant_eV_per_Å2": 18.8}], "C's_neighbours_in_the_pure_crystal": [{"to": "4 Si", "distance_Å": 1.88, "stretching_constant_eV_per_Å2": 10.6}], "principal_stiffnesses_against_moving_that_atom_alone_eV_per_Å2": {"Ir": [28.8, 28.8, 29.3], "C in the pure crystal": [26.1, 26.1, 26.2]}}, "PBEsol": {"mean_conductivity_at_300_K_without_free_carriers_W_per_m_K": {"pure": 415, "1e17 per cm³": 409, "1e18 per cm³": 386, "1e19 per cm³": 298, "1e20 per cm³": 125, "1e21 per cm³": 29.4}, "defects_per_cm3_that_lower_it_by": {"a tenth": 1.7e+18, "half": 3.4e+19}, "with_1e20_defects_per_cm3": {"fall_at_300_K_percent": 70, "added_thermal_resistivity_at_300_K_m_K_per_kW": 5.6, "conductivity_at_300_K_with_part_of_the_scattering_W_per_m_K": {"the change of mass alone": 117, "the change of the bonds alone": 215}, "other_conductivities_W_per_m_K": {"across c, at 300 K": {"pure": 440, "with_defects": 130}, "along c, at 300 K": {"pure": 363, "with_defects": 113}, "at 200 K": {"pure": 888, "with_defects": 159}, "at 400 K": {"pure": 262, "with_defects": 104}, "at 600 K": {"pure": 151, "with_defects": 78.6}, "with boundaries that limit free paths to 20 nm, at 300 K": {"pure": 31.6, "with_defects": 24.3}, "with boundaries that limit free paths to 100 nm, at 300 K": {"pure": 92.0, "with_defects": 52.3}, "with boundaries that limit free paths to 1000 nm, at 300 K": {"pure": 230, "with_defects": 86.0}}, "below_which_half_of_the_heat_is_carried_by_relaxation_times_at_300_K": {"frequency_THz": {"pure": 4.9}, "free_path_nm": {"pure": 850}}, "mean_scattering_rates_of_phonons_at_300_K_per_ns": {"2 THz": {"by_the_defects": 400, "by_their_mass_alone": 5.9, "by_their_bonds_alone": 0.16, "in_the_pure_crystal": 2.2}, "3 THz": {"by_the_defects": 270, "by_their_mass_alone": 92, "by_their_bonds_alone": 1.1, "in_the_pure_crystal": 6.0}, "4 THz": {"by_the_defects": 35, "by_their_mass_alone": 810, "by_their_bonds_alone": 100, "in_the_pure_crystal": 5.8}, "6 THz": {"by_the_defects": 39, "by_their_mass_alone": 110, "by_their_bonds_alone": 160, "in_the_pure_crystal": 23}, "8 THz": {"by_the_defects": 110, "by_their_mass_alone": 59, "by_their_bonds_alone": 120, "in_the_pure_crystal": 35}, "12 THz": {"by_the_defects": 110, "by_their_mass_alone": 87, "by_their_bonds_alone": 92, "in_the_pure_crystal": 100}}}, "lowest_resonance": {"frequency_THz": 1.9}, "the_guest's_neighbours": [{"to": "3 Si", "distance_Å": 2.19, "stretching_constant_eV_per_Å2": 19.9}, {"to": "1 Si", "distance_Å": 2.21, "stretching_constant_eV_per_Å2": 18.0}], "C's_neighbours_in_the_pure_crystal": [{"to": "4 Si", "distance_Å": 1.89, "stretching_constant_eV_per_Å2": 10.2}], "principal_stiffnesses_against_moving_that_atom_alone_eV_per_Å2": {"Ir": [27.7, 27.7, 28.0], "C in the pure crystal": [24.3, 24.3, 24.3]}}}, "agreement": "At 300 K, 1e20 of these defects per cm³ lower the mean conductivity by 69% in r²SCAN, 71% in HSE06 and 70% in PBEsol. So the methods agree closely on the added resistivity, whose largest value is 1.04 times the smallest. Beside that of the C that it replaces, the guest's mean stiffness is 17% higher in r²SCAN, 11% higher in HSE06 and 15% higher in PBEsol. In every method the change of mass alone scatters more than that of the bonds. The lowest resonance is at 2.3 THz in r²SCAN, 1.9 THz in HSE06 and 1.9 THz in PBEsol.", "structure": {"host": {"cell_in_Å": {"r²SCAN": {"a": 3.076, "c": 10.071}, "HSE06": {"a": 3.069, "c": 10.048}, "PBEsol": {"a": 3.079, "c": 10.08}}, "sites_in_r²SCAN": [["Si", "2a", 0.0, 0.0, 0.0], ["Si", "2b", 0.3333, 0.6667, 0.25], ["C", "2a", 0.0, 0.0, 0.1874], ["C", "2b", 0.3333, 0.6667, 0.4381]], "starting_structure": "a calculated one from the Alexandria database"}, "the_guest's_place_in_r²SCAN_as_fractions_of_the_cell": [0.997, 0.998, 0.18], "nearby_atoms_in_r²SCAN_in_Å_from_the_guest_with_x_along_a_and_y_in_the_plane_of_a_and_b": [["Ir", 0.0, 0.0, 0.0], ["Si", 0.01, 2.04, 0.8], ["Si", 1.77, -1.02, 0.8], ["Si", -1.77, -1.02, 0.81], ["Si", 0.0, 0.0, -2.21], ["C", -1.58, 0.92, -2.5], ["C", 0.01, -1.82, -2.5], ["C", 1.58, 0.92, -2.5], ["C", -3.13, 0.01, 0.07], ["C", -1.56, -2.72, 0.07], ["C", -1.57, 2.72, 0.07], ["C", 1.57, -2.71, 0.07], ["C", 3.14, 0.01, 0.07], ["C", 1.58, 2.72, 0.07], ["Si", 0.01, 0.0, 3.21], ["C", 1.58, -0.9, 2.65], ["C", -1.57, -0.9, 2.65], ["C", 0.01, 1.82, 2.65]]}, "notes": {"on all the methods": ["These values are for this defect alone, spread at random, with no clusters or precipitates. The higher concentrations may be far more than the crystal can dissolve.", "A charged defect comes with free carriers or with other defects that balance its charge, and their own scattering is left out, as is any heat that carriers conduct. For a shallow dopant, the free carriers can scatter more than the dopant does.", "The charge's pull on the ions is included only within the supercell. In 16 tests in r²SCAN, carrying it on to 11 Å by Coulomb's law typically raised the added resistivity by about 10% (from −4 to +21%), so it's probably a little low here, unless other charges screen that pull. The rates at the lowest frequencies typically rose by half, and at most nearly threefold, while some others fell. In 56 more tests it moved the lowest resonance by over 10% in about a tenth, and at most by a factor of two.", "Spin–orbit coupling is left out.", "In r²SCAN, the added resistivity at 1e20 per cm³ changes by 4.3% without the finest mesh of wavevectors, by relaxation times, and by 0.29% if the second neighbours' own force constants come from the strain alone.", "In the small supercell, one k-point leaves a force of up to 0.22 eV/Å in r²SCAN on the structure that was relaxed with several. So the defect feels its periodic images strongly there, and the other methods' differences from r²SCAN are less sure.", "The pure crystal's own force constants and scattering rates were calculated once beforehand, in 392 core-hours, which the runs below leave out.", "VASP prints its BRMIX warning once in a charged cell's first, rough run, since that starts from neutral atoms' density. That one is harmless."]}, "run_times": ["r²SCAN relaxation in VASP, 2 runs (72 to 256 atoms): 283 to 1,186 s each on 32 vCPUs (AMD EPYC).", "r²SCAN relaxation in VASP (72 atoms): 58 s on 16 vCPUs (AMD EPYC).", "r²SCAN force constants in VASP (72 atoms): 992 s on 16 vCPUs (Intel Xeon).", "the change in the force constants, and the supercell's stability, 4 runs: 2 to 3 s each on 4 vCPUs (AMD EPYC, Intel Xeon).", "r²SCAN force constants in VASP, 4 runs (256 atoms): 1,705 to 3,461 s each on 32 vCPUs (AMD EPYC, Intel Xeon).", "the change in the force constants, matched between the supercells, 3 runs: 1 to 2 s each on 4 vCPUs (Intel Xeon).", "the T-matrix, and the Boltzmann equation in phono3py, 3 runs: 342 to 350 s each on 16 vCPUs (AMD EPYC, Intel Xeon).", "the scattering's phase shifts, for any resonances, 3 runs: 58 to 75 s each on 16 vCPUs (Intel Xeon).", "HSE06 relaxation in VASP (72 atoms): 341 s on 16 vCPUs (AMD EPYC).", "HSE06 force constants in VASP (72 atoms): 1,848 s on 16 vCPUs (AMD EPYC).", "PBEsol relaxation in VASP (72 atoms): 106 s on 16 vCPUs (AMD EPYC).", "PBEsol force constants in VASP (72 atoms): 517 s on 16 vCPUs (AMD EPYC)."]}